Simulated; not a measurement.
{"formula": "CsTlCeCl6", "space_group": "P-31c", "property": "refractive index and optical absorption", "method": {"name": "r²SCAN+rVV10 by independent particles, moved to HSE06's gap, without excitons, local fields, phonons or spin–orbit coupling", "program": "dft", "known_error": "In our tests on 54 crystals with direct gaps over 1.2 eV, it missed the refractive index measured below the gap by 3% on average, while Abbe numbers were about a quarter too high, and absorption near the edge was often only half the measured."}, "notes": ["If p, d or f levels of Tl form a band edge, spin–orbit coupling mixes them, which can brighten a weak or forbidden transition, though not one that parity forbids, and can shrink the spread between polarisations. r²SCAN+rVV10 misplaces the f levels of Ce, so the transitions from or to them are unreliable.", "The onsets share the error of HSE06's gap. In our three tests on gaps that end in an empty f level, HSE06 without spin–orbit coupling lay 0 to 1.1 eV above the measured optical gap.", "In our tests on five halides of Tl or Pb, HSE06's gap with the coupling was 0.4 to 1.0 eV narrower than the measured one.", "The remaining notes are on the crystal's structure and ground state.", "Without spin–orbit coupling, the gap in r²SCAN+rVV10 of a halide of Tl or Pb is typically about 10% too narrow."], "caution": "Some of these results are doubtful; see the notes after them.", "structure": {"cell": {"a": 7.885, "c": 12.471}, "sites": [["Cs", "2b", 0, 0, 0], ["Tl", "2c", "1/3", "2/3", 0.25], ["Ce", "2d", "2/3", "1/3", 0.25], ["Cl", "12i", 0.0494, 0.4029, 0.63]], "relaxed_in": "r²SCAN+rVV10", "starting_structure": "a calculated one from the Alexandria database"}, "values": {"refractive_index_at_long_wavelengths": 1.77, "electronic_permittivity": 3.15, "refractive_index_at_589_nm": 1.87, "refractive_index_at_589_nm_by_polarisation": {"across c": 1.91, "along c": 1.78}, "birefringence_at_long_wavelengths": 0.075, "birefringence_at_589_nm": 0.121, "abbe_number": null, "onset_of_direct_absorption_at_1_per_μm_eV": 2.76, "onset_above_band_gap_eV": 0.14, "onset_of_direct_absorption_at_10_per_μm_eV": 2.8, "direct_absorption_at_589_nm_per_μm": 0, "efficiency_of_an_ideal_solar_cell_0.5_μm_thick_by_direct_absorption_percent": 6.3}, "ground_state": {"method": "r²SCAN+rVV10", "program": "dft", "energy_above_hull_meV_per_atom": 73, "magnetic_order": "none"}, "notes_on_the_results": {"notes": ["Every transition is moved up by 1.13 eV, which makes the least direct gap 2.63 eV, as in HSE06. That is also its band gap.", "The transition across r²SCAN+rVV10's least direct gap, at M, is forbidden or nearly so: its Kane energy 2|p|²/m is under 0.01 eV. No transition at that point up to 3.0 eV higher has a mean Kane energy of 1 eV.", "Some polarisation reaches 1 per μm at 2.76 eV, and at 3.32 eV all of them do, a spread of 0.55 eV. By axis, it is first reached at 2.76 eV across c and 3.32 eV along c. In between, the strongest absorption falls back to 0.05 per μm, at 3.22 eV.", "Up to 10 eV, the mean ε₂, smoothed by 0.1 eV, has 5 peaks, of which the lowest in energy and the most prominent are 1.3 at 3.0 eV, 2.4 at 5.1 eV, 3.4 at 6.6 eV and 4.1 at 7.7 eV.", "The mean index rises by 0.1272 from 656 to 486 nm, for an Abbe number of 6.8, which doesn't count, since the crystal absorbs at or near those wavelengths.", "Sunlight (AM1.5G) offers 4.7 mA/cm² above the band gap of 2.63 eV, of which a film 500 nm thick on a mirror, with no reflection at its front, absorbs 3.0. With only the radiative loss of a perfect absorber with that gap, a film's efficiency would be 6.3%.", "Spin–orbit coupling, which is left out, narrows the least direct gap by 0.14 eV, and may move the onsets by as much."]}, "run_times": {"this_property": ["HSE06 single point with band energies (18 atoms, 18 k-points, bands at 4 k-points): 3.4 min on 32 vCPUs (Intel Xeon).", "r²SCAN+rVV10 single point with independent-particle optics (18 atoms, 24 k-points, 213 bands, k·p interpolation between the k-points): 2.2 min on 4 vCPUs (Intel Xeon).", "r²SCAN+rVV10 single point with independent-particle optics (18 atoms, 24 k-points, 1 k-point for the optics, 62 empty bands): 1.9 min on 4 vCPUs (Intel Xeon).", "Together these used 2.1 vCPU-hours."]}}